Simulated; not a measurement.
{"property": "XPS core-level shifts at a defect", "host": "bixbyite Y₂O₃", "formula": "Y2O3", "space_group": "Ia-3", "defect": "Al on a site of Y next to an interstitial O", "symbol": "Al_Y–O_i(0)", "charge": 0, "series": ["Core-level shifts of Al in bixbyite Y₂O₃", "Core-level shifts of the host's atoms around a guest on a site of Y next to an interstitial O in bixbyite Y₂O₃"], "method": "Every value is calculated by DFT, and not measured, in the plane-wave PAW program VASP 6.6.1. The cell has 160 sites, on a lattice from r²SCAN in our DFT code, with one mean-value k-point, a cutoff of 410 eV and the PAW files Al_GW, O and Y_sv. The start is the lowest state of this charge in an earlier search of many sites, shapes and spins, in r²SCAN and HSE06. Its relaxation is in the meta-GGA r²SCAN, as a closed shell. That state's bonds, charges and core levels are used to choose at most three atoms, within 5.5 Å of the defect. On that structure, r²SCAN, the screened hybrid HSE06 and the GGA PBEsol give each one's binding energy as the difference of two total energies (ΔSCF), without and with a whole core hole. Its electron leaves the cell, the valence electrons relax, and the atoms and the other core electrons are held. The hole has no spin, and there is no spin–orbit coupling. Such an energy holds a constant of the PAW file, so only its shift is given, from a reference in the same supercell. Our own code aligns each cell with the perfect one by its far atoms' core levels, and takes out the potential of a charged defect's images, as Kumagai and Oba's point charges (Phys. Rev. B 89, 195205) in the crystal's calculated static permittivity. Bader charges are from critic2, with the smooth valence density summed in the whole density's basins, so they can differ from all-electron ones. The warm-ups start from neutral atoms' density, which in a charged cell draws a harmless warning from VASP's mixer (BRMIX).", "definitions": "A positive shift is to a higher binding energy. It's that between two peaks of one sample, with one Fermi level, in the limit of few defects. A defect that moves the Fermi level also moves all the peaks together, which isn't counted. A charged defect's own potential is counted, with no screening by free carriers or by a nearby defect of the other sign. The initial-state part is from the Kohn–Sham core level in the ground state, and the screening part is the rest, which is negative where the electrons screen the hole better than at the reference. The final state is the one that an SCF with a closed shell reached, and there are no satellites, widths or intensities. Few atoms lie beside a dilute defect, so a shift doesn't show that its peak could be seen. A small v is a vacancy.", "lab_check": "This method missed its lab check, whose mark was a mean miss of 25%. On 36 shifts of a host's atom with one or two known bonds changed, r²SCAN's mean miss was 0.63 eV, or 56% of the measured shifts' mean size (59% in HSE06 and 52% in PBEsol). Of the 34 that were measured at 0.3 eV or more, it gave 33 the right sign and 1 almost no shift, but it gave the smaller shift of Si–H in silicon the wrong sign. All are lines of O, C, Si, Ge or As, so no metal's line was checked, and none was measured at a lone defect in a bulk crystal. They are of the same bond at a surface, at an interface or in a film, where its strain, screening and charge differ. Our shift was too large in 13 of the 14 where our defect was charged (mostly O–H), and too small in 15 of the 22 where it was neutral. On 6 shifts between two forms of a guest, mostly in heavily doped or implanted samples, r²SCAN's mean miss was 2.55 eV (89%), with every sign right. Most of that miss is from two shifts in SiO₂ between forms of opposite charge, which it made about 2.5 times too large.", "known_error": "In our tests in r²SCAN, a cell about twice as large moved 35 shifts at 16 charged defects by a mean 0.02 eV (1.5% of their mean size) and at most 0.08, and 12 shifts at 6 neutral ones by a mean 0.04 eV (6%) and at most 0.15, at a deep defect in silicon. A cutoff of 600 eV with harder PAW files for the light elements moved 20 shifts by a mean 0.01 eV (0.7%). Like atoms' core levels in the perfect cells differ by up to 0.04 eV, and mostly by under 0.01, so a shift of under 0.1 eV means little. Searching 61 defects again, with three times the random moves, found a lower state at 7 of their 183 stable charges (4%).", "notes": ["In our tests on a few gas molecules, the frozen core of this PAW file for Al put two Al 2p shifts a mean 0.15 eV (12%) off all-electron ΔSCF's in PySCF."], "lines": [{"line": "Al 2p", "atom": "Al2", "which": "the defect's own Al", "neighbours_in_r²SCAN": "5 O at 1.83 to 2.09 Å", "Bader_charge_in_r²SCAN_e": 2.49, "against": "the line of Al_Y(0) in the same crystal", "shift_eV": {"r²SCAN": 0.13, "HSE06": 0.13, "PBEsol": 0.11}, "agreement_between_methods": "The three methods agree on the sign. They span 0.02 eV, or 16% of their mean size.", "parts_in_r²SCAN_eV": {"initial_state": 0.17, "screening": -0.04}, "alignment_and_images_included_in_r²SCAN_eV": 0.03, "reference_sites_in_r²SCAN": [{"neighbours": "4 O at 1.85 to 1.89 Å", "Bader_charge_e": 2.48}]}, {"line": "O 1s", "atom": "O1", "which": "part of the defect itself, on no site of O's own or sharing one", "neighbours_in_r²SCAN": "1 O at 1.49 Å, 1 Al at 1.92 Å and 2 Y at 2.46 to 2.61 Å", "Bader_charge_in_r²SCAN_e": -0.82, "against": "the line of O in the perfect crystal", "shift_eV": {"r²SCAN": 2.7, "HSE06": 2.85, "PBEsol": 2.54}, "agreement_between_methods": "The three methods agree on the sign. They span 0.31 eV, or 11% of their mean size.", "parts_in_r²SCAN_eV": {"initial_state": 2.47, "screening": 0.23}, "alignment_and_images_included_in_r²SCAN_eV": 0.01, "reference_sites_in_r²SCAN": [{"neighbours": "4 Y at 2.25 to 2.33 Å", "Bader_charge_e": -1.47}]}, {"line": "Y 3d", "atom": "Y8", "which": "the Y whose bonds the defect changes most, or one of several such, which is on or near a site of its own, 2.5 Å from the nearest part of the defect", "neighbours_in_r²SCAN": "7 O at 2.23 to 2.46 Å", "Bader_charge_in_r²SCAN_e": 2.2, "against": "the line of Y on the same kind of site in the perfect crystal", "shift_eV": {"r²SCAN": -0.06, "HSE06": -0.06, "PBEsol": -0.08}, "shift_from_the_mean_line_of_all_its_sites_eV": {"r²SCAN": -0.09, "HSE06": -0.08, "PBEsol": -0.11}, "agreement_between_methods": "The three methods agree that it's within 0.1 eV of zero. They span 0.02 eV.", "parts_in_r²SCAN_eV": {"initial_state": -0.06, "screening": 0.0}, "alignment_and_images_included_in_r²SCAN_eV": 0.01, "reference_sites_in_r²SCAN": [{"share": 0.25, "neighbours": "6 O at 2.28 Å", "Bader_charge_e": 2.21, "shift_from_the_mean_eV": 0.08}, {"is_this_atom's": true, "share": 0.75, "neighbours": "6 O at 2.25 to 2.33 Å", "Bader_charge_e": 2.2, "shift_from_the_mean_eV": -0.03}]}], "structure_in_r²SCAN": {"shape": "One O lies between the sites, with 1 O at 1.49 Å, 1 Al at 1.92 Å and 2 Y at 2.46 to 2.61 Å. One Al lies 0.38 Å from a 6-fold site of Y, with 5 O at 1.83 to 2.09 Å. Those two atoms are 1.92 Å apart. The site of Y that holds Al is of kind 2 of 2, which has 6 O at 2.25 to 2.33 Å in the perfect crystal.", "largest_force_eV_per_Å": 0.03, "triplet_above_the_closed_shell_at_this_structure_and_k_point_eV": 3.72, "nearest_and_most_shifted_atoms": {"columns": "atom, x, y and z (Å from the defect's middle), Bader charge (e), and initial-state shift (eV; Al 2p, O 1s and Y 3d) from its own site in the perfect crystal, or for one of the defect's own atoms from its reference", "rows": ["O1 0.149 0.830 -0.464 -0.82 +2.47", "Al2 -0.149 -0.830 0.464 +2.49 +0.17", "O3 1.142 0.934 -1.571 -0.81 +2.23", "O4 -1.444 -1.606 -0.573 -1.55 +0.14", "O5 0.688 -1.782 1.847 -1.56 +0.14", "O6 -1.321 0.261 1.522 -1.52 -0.01", "O7 1.231 -1.826 -0.747 -1.51 +0.06", "Y8 -0.308 2.496 -2.218 +2.20 -0.06", "Y9 2.375 2.069 0.117 +2.21 +0.05", "O10 1.612 1.127 1.915 -1.43 -0.58", "O11 1.015 3.714 -0.728 -1.46 -0.08", "O12 -1.400 0.836 -3.262 -1.46 +0.00", "O13 -1.906 3.306 -0.836 -1.46 -0.06", "Y14 2.532 -0.663 -2.226 +2.21 -0.03", "Y15 -0.216 -2.844 -2.191 +2.19 +0.10", "Y16 -2.808 2.044 0.766 +2.21 +0.23", "Y17 2.363 -3.142 0.751 +2.19 +0.24", "Y18 -2.850 -0.532 -2.179 +2.21 +0.14", "O19 3.488 3.291 1.672 -1.46 -0.17", "O20 3.402 -4.296 -0.852 -1.47 +0.14"]}, "references": {"Al_Y(0)": "One Al lies on a 6-fold site of Y, with 4 O at 1.85 to 1.89 Å. The site of Y that holds Al is of kind 2 of 2, which has 6 O at 2.25 to 2.33 Å in the perfect crystal."}, "primitive_cell_Å": ["5.3045 5.3045 5.3045", "5.3045 -5.3045 -5.3045", "-5.3045 5.3045 -5.3045"], "supercell_matrix": [[-1, 1, 0], [0, -1, 1], [1, 2, 1]], "nearest_image_Å": 15}, "run_times": ["r²SCAN relaxation in VASP, with core levels and a triplet's single point, 2 runs (160 to 161 atoms): 1,263 to 2,430 s each on 16 vCPUs (AMD EPYC, Intel Xeon).", "r²SCAN relaxation of the perfect cell in VASP, with core levels and Bader charges (160 atoms): 566 s on 16 vCPUs (AMD EPYC).", "r²SCAN single point in VASP, and its Bader charges in critic2, 3 runs (160 to 161 atoms): 388 to 779 s each on 16 vCPUs (AMD EPYC, Intel Xeon).", "r²SCAN single points without a core hole and with each, in VASP, from a semilocal warm-up, 4 runs (160 to 161 atoms): 532 to 3,636 s each on 16 vCPUs (AMD EPYC).", "HSE06 single point without a core hole, in VASP, from a semilocal warm-up, 3 runs (160 to 161 atoms): 3,341 to 4,765 s each on 16 vCPUs (AMD EPYC).", "HSE06 single point with a core hole, in VASP, from a semilocal warm-up, 7 runs (160 to 161 atoms): 2,608 to 4,084 s each on 16 vCPUs (AMD EPYC, Intel Xeon).", "PBEsol single points without a core hole and with each, in VASP, from a semilocal warm-up, 4 runs (160 to 161 atoms): 437 to 1,552 s each on 16 vCPUs (AMD EPYC, Intel Xeon).", "PBEsol single point without a core hole, in VASP, from a semilocal warm-up (160 atoms): 256 s on 16 vCPUs (AMD EPYC)."]}